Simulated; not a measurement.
{"formula": "ScGa5Al", "space_group": "P4/mmm", "property": "electric field gradients and quadrupole couplings", "method": {"name": "r²SCAN", "program": "dft", "known_error": "In our tests on 74 crystals, 83 quadrupole couplings of various elements lay typically 10% from the measured ones, and within 25% four times in five, though small ones can be far off."}, "notes": ["The gradients are for atoms at rest. Vzz is the tensor's principal value of largest size. A coupling is the size of eQVzz/h, for the isotope's tabulated quadrupole moment Q (Stone, IAEA, INDC(NDS)-0833, 2021). A site's number counts its element's sites in the structure's order."], "caution": "Some of these results are doubtful; see the notes after them.", "values": {"sites": {"Sc": {"Vzz_1e21_V_per_m2": -1.47, "asymmetry": 0.0, "isotope": "45Sc", "quadrupole_coupling_size_MHz": 7.81, "highest_NQR_line_MHz": 1.67}, "Ga1": {"Vzz_1e21_V_per_m2": 3.29, "asymmetry": 0.0, "isotope": "69Ga", "quadrupole_coupling_size_MHz": 13.6, "highest_NQR_line_MHz": 6.81}, "Ga2": {"Vzz_1e21_V_per_m2": 8.42, "asymmetry": 0.32, "isotope": "69Ga", "quadrupole_coupling_size_MHz": 34.8, "highest_NQR_line_MHz": 17.7}, "Al": {"Vzz_1e21_V_per_m2": 0.02}}}, "structure": {"cell": {"a": 4.433, "c": 6.471}, "sites": [["Sc", "1a", 0, 0, 0], ["Ga", "1c", 0.5, 0.5, 0], ["Ga", "4i", 0, 0.5, 0.286], ["Al", "1b", 0, 0, 0.5]], "relaxed_in": "r²SCAN", "starting_structure": "a calculated one from the Alexandria database"}, "ground_state": {"method": "r²SCAN", "program": "dft", "energy_above_hull_meV_per_atom": 99, "magnetic_order": "none"}, "notes_on_the_results": {"notes": ["At Al, a coarser mesh of k-points changes the gradient by 125%.", "By Löwdin's projections, Al's p orbital along the axis of Vzz holds 0.71 electrons, and the two across it 0.69 each on average. These counts move charge from anions to cations, so they compare only between sites with like neighbours, and to about 0.03 electron. In our tests an imbalance of under 0.2 electron followed the gradient poorly.", "At Sc, Ga1 and Ga2, a coarser mesh of k-points may change the gradient by up to a quarter, or by 0.04 × 10²¹ V/m² where it is small.", "At Al the asymmetry comes out as 0.00, with Vzz along c, and 27Al's coupling and highest NQR line as 0.065 and 0.02 MHz. Only Vzz is given as a value, and it shows only that the gradient is near zero, since in a metal so small a one may be mostly the k-mesh's noise."]}, "run_times": {"this_property": ["r²SCAN single point with electric field gradients (7 atoms, 3,042 k-points): 15 s on 16 vCPUs (Intel Xeon).", "r²SCAN single point with electric field gradients (7 atoms, 1,372 k-points): 18 s on 4 vCPUs (AMD EPYC).", "r²SCAN single point (7 atoms, 640 k-points): 15 s on 4 vCPUs (AMD EPYC).", "Together these used 6.2 vCPU-minutes."]}}